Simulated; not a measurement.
{"formula": "Cu", "space_group": "Fm-3m", "property": "sound speeds, the Debye temperature, and rough estimates of the thermal conductivity", "method": {"name": "Christoffel's equation for sound, starting from the crystal as relaxed in revTPSS", "program": "VASP 6.6.1", "run_in": "revTPSS", "by_quantity": ["Debye temperature, longitudinal speed of sound, transverse speed of sound: revTPSS, from the elastic constants"], "in_general": "The elastic constants, from strained cells in the ground state's own method, give the speeds and the Debye temperature. Cahill's model gives the conductivity of a glass, and Slack's formula a rough one for the crystal, with no scattering calculated and the anharmonicity guessed from Poisson's ratio. In our test on 51 measured crystals, with r²SCAN's elastic constants, Slack's was typically off by a factor of 2.6, either way. The ground state's own program gives the stresses. Our own scripts fit the elastic constants to them, and apply the published formulas."}, "values": {"longitudinal_sound_speed_of_a_polycrystal_in_km/s": 5.29, "shear_sound_speed_of_a_polycrystal_in_km/s": 2.64, "Debye_mean_of_the_sound_speeds_in_km/s": 2.9, "highest_sound_speed_in_any_direction_in_km/s": 5.78, "lowest_sound_speed_in_any_direction_in_km/s": 1.87, "acoustic_impedance_of_a_polycrystal_in_MRayl": 49.6, "Debye_temperature_from_the_elastic_constants_in_K": 386, "least_lattice_thermal_conductivity_at_300_K_by_Cahill's_model_in_W/(m_K)": 1.03, "lattice_thermal_conductivity_at_300_K_by_Slack's_formula_in_W/(m_K)": null}, "structure": {"cell": {"a": 3.557}, "sites": [["Cu", "4a", 0, 0, 0]], "relaxed_in": "revTPSS", "starting_structure": "a measured one from the Crystallography Open Database"}, "notes_on_the_results": {"notes": ["Sound, from the elastic constants by VASP's revTPSS: in a polycrystal 5.29 km/s lengthwise and 2.64 in shear, from a bulk modulus of 175 GPa, a shear modulus of 65.5 GPa and a density of 9.38 g/cm³. Its acoustic impedance is 49.6 MRayl.", "The three waves' speeds in km/s are 4.83, 3.33 and 3.33 along a. Over all directions they range from 1.87 to 5.78.", "Debye temperature: 386 K, from a mean speed of 2.90 km/s, which is over the single crystal's directions and weights the slowest waves most.", "Cahill's model gives 1.03 W/(m K) at 300 K for the conductivity that its lattice would have as a glass, which is roughly the least that it could have.", "In revTPSS it is a metal, whose electrons carry and scatter heat, so Slack's estimate is left out."]}, "run_times": {"this_calculation": ["The learned potential PET-OMat, finite-difference Hessian to precondition DFT's relaxation, 2 runs (1 atom): 1 s each on 4 vCPUs (Intel Xeon).", "VASP, revTPSS relaxation in a fixed cell for the elastic constants, 2 runs (1 atom, 32×32×32 k-mesh, 1 step): 83 s to 1.8 min each on 16 vCPUs (AMD EPYC).", "Together these used 51 vCPU-minutes."]}}